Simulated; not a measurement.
{"subject": "A step of wet etching: the Si–H bond of Si(SiH₃)(OH)₂–H, attacked in water by F⁻ with NH₄⁺, with 3 further water molecules", "context": "The cluster is a free molecule that stands for one site of silicon, with no lattice to hold it. The etchant is met in ammonium fluoride. Clusters and etchants are crossed systematically, so this needn't be a workable etch, and one step's rate isn't a film's etch rate.", "cluster_smiles": "O[Si:1](O)([SiH3])[H:2]", "etchant_smiles": "[F-:3].[NH4+]", "numbered_atoms": "1 is the centre, 2 leaves it, and 3 or an atom like it attacks. Protons on N, O, S and halogens are free to move, so the names are of the starting forms.", "total_charge": 0, "method": {"search": "A learned potential (OrbMol-v2), with a correction for the solvent that we fitted to DFT, searched at random for the complexes, intermediates and saddles, with protons passing directly or by way of the other molecules. It kept only paths on which the named etchant breaks the named bond, though a water may bind the centre too, and which leave the cluster's other bonds whole. So an attack by another of the molecules, on another bond or on a capping group may be faster. Most of that search ran on a quicker network that we taught to copy the potential, which then refined the lowest. All structures are closed shells, so no path by way of radicals, or of the solid's own electrons and holes, was searched.", "structures_and_vibrations": "B3LYP-D4 in PySCF, in a C-PCM continuum of water with SMD's radii (but at least 2 Å for metals), then converged the lowest candidates, followed each saddle downhill to both its ends by relaxations in short steps, and gave the vibrations, by differences of its forces. Its basis is def2-SVP on H to F, and def2-TZVP on heavier atoms without the main groups' f functions, with diffuse functions on N, chalcogens and halogens. Every structure, vibration and energy here is from DFT or beyond. ", "energies": "Final energies are single points by PySCF, in the def2-TZVPD basis with density fitting, in SMD's continuum of water at 25 °C, with SMD18's radii for Br and I and at least 2 Å for each metal. Elements past Kr have def2's scalar-relativistic core potentials, and there is no other relativity, no spin–orbit coupling and no counterpoise correction. The second continuum is C-PCM, with 1.2 times the van der Waals radii (1.32 Å for H, and at least 2.4 Å for metals) and no surface tensions. The values in a vacuum are on the same structures. There most ions with two or more negative charges don't bind their last electrons, which only the basis holds in. CCSD(T) is a composite estimate of its basis limit in a vacuum, with ωB97M-V's solvation energy added: Hartree–Fock in quadruple zeta, MP2's correlation extrapolated from triple and quadruple zeta (both by PySCF), and Psi4's DLPNO-CCSD(T) less its local MP2 in triple zeta, with its normal cut-offs, but for a tight one on pairs and looser ones on triples. The bases are jun-cc-pV(n+d)Z for H, B to F and Al to Cl, cc-pwCVnZ for the d block, and aug-cc-pwCVnZ less its highest diffuse shell for the heavier p block, with core potentials from Cu on. The d block's outer cores and the heavier p block's d shells are correlated, and other cores are frozen. On 14 small reactions of ours, the local approximation was 0.014 eV (0.6% of their mean size) from canonical CCSD(T) on average, and at most 0.04 eV (3%), and bound every complex a little too weakly.", "charges_and_bond_orders": "Charges, Wiberg's bond orders (both in intrinsic atomic orbitals) and frontier levels are ωB97M-V's in SMD. Atoms are numbered by their lines in that point's own structure, and angles are in degrees.", "free_energies": "A free energy adds to each method's energy the zero-point and thermal terms of a rigid rotor and harmonic oscillator, with Grimme's free-rotor entropy for soft modes, at 1 mol/L. Each state is the lowest arrangement that was found for it, with no symmetry number or entropy of conformers, so values are for one bond. Changes of conformer and of hydrogen bonds, the moves of protons away from an intermediate's centre or within the reactants' and products' complexes, and a metal's uptake of water are all taken to be fast.", "barriers_and_rates": "The barrier is the largest rise in free energy along the path, from the separate reactants, their complex, or any intermediate that is reached before that rise's top. B3LYP-D4, with estimated thermal terms, judges which minima off the path are so reached. But where such a minimum seemed deep enough to raise the barrier, and its way in lay within about 30 kJ/mol of that top, ωB97M-V at 25 °C settles it for all methods. Every method's barrier is along the path that is lowest by ωB97M-V, which needn't be its own lowest. Rates are Eyring's, with no tunnelling or recrossing. The continuum is that of pure water at 25 °C at every temperature, which is a rough stand-in for a hot or concentrated bath, and its own entropy is counted in the energy. Bringing molecules together costs a gas's entropy here, so a barrier from the separate reactants probably grows too fast with temperature, by roughly 15 kJ/mol in 100 K, and these rates give no reliable activation energy."}, "known_errors": "These calculations missed their check against measurements, in every method. On 31 measured rates of molecules in water, ωB97M-V's barriers are 13 kJ/mol (17%) off on average, which is over a hundredfold in rate. It orders 49 of 53 clearly different pairs of molecules' rates rightly, but its differences are about as far off as the measured ones are large. Against 19 etch rates of Si, Ge and their compounds, each taken as one site's barrier, it's 27 kJ/mol (30%) off, and orders only 16 of 21 clear pairs rightly, so it doesn't predict selectivities. Its 22 activation energies are 30 kJ/mol (51%) too low on average. No molecule tested an oxidation, fluoride's attack on Si, or any bond of Si or Ge but Si–O, and nothing tested HfO₂, ZrO₂, a low-k film or any III–V compound but AlN. For Si–Si and Si–H bonds, ωB97M-V's barriers are 4 kJ/mol (5%) off on average against five etch rates of silicon, in baths with no oxidant. In our own tests, three new searches in place of the one, with an earlier and less thorough way of following them up, moved 102 barriers by 4 kJ/mol (6%) on average, 13 of them by over 10, and by at most 26. Converging and vibrating the structures again in a triple-zeta basis on every atom moved 21 smaller cases' barriers by 1.2 kJ/mol (1.4%) on average, and by at most 4. The forces leave out the grid's response. Adding it, on a finer grid, moved 34 structures' free energies by 0.3 kJ/mol on average (0.4% of a typical barrier), and by at most 3.", "separate_reactants": {"about": "The zero of every level is the cluster alone at 1 mol/L, and the etchant together with its waters at 1 mol/L, each in the continuum. That leaves out the coming together of F⁻ and NH₄⁺ from a dilute bath, whose free energy is −6 kJ/mol by ωB97M-V at 1 mol/L, from three waters round each. The etchant's waters are arranged as in a further search, for forms with fewer hydrogen bonds, whose softer vibrations lower the free energy. ", "cluster": {"centre": "Si2", "centre's_charge": 1.24, "centre's_neighbours": [{"atoms": "Si2–H6", "group": "H, which leaves", "length_ang": 1.486, "bond_order": 0.87, "charge": -0.21}, {"atoms": "Si2–O1", "group": "OH", "length_ang": 1.658, "bond_order": 0.75, "charge": -0.92, "hydrogen_bonds_accepted": 0, "angle_from_the_leaving_atom": 109}, {"atoms": "Si2–O3", "group": "OH", "length_ang": 1.658, "bond_order": 0.75, "charge": -0.92, "hydrogen_bonds_accepted": 0, "angle_from_the_leaving_atom": 109}, {"atoms": "Si2–Si4", "group": "SiH₃", "length_ang": 2.342, "bond_order": 0.96, "charge": 0.35, "angle_from_the_leaving_atom": 115}], "highest_filled_eV": -10.141, "lowest_empty_eV": 0.832}, "etchant_with_its_waters": {"molecules": "F⁻ + NH₄⁺ + 3 H₂O", "highest_filled_eV": -11.274, "imaginary_modes_counted_as_real_per_cm": ["50i", "33i", "23i", "15i"]}}, "mechanism": "associative: the centre takes a new group, and the bond breaks afterwards", "lowest_path_found": [{"point": "the reactants' complex", "molecules": "Si₂H₆O₂ + F⁻ + NH₄⁺ + 3 H₂O", "free_energy_at_25_C_kJ_per_mol": {"ωB97M-V": 26.0, "PBE0-D3(BJ)": 16.1, "r²SCAN-D4": 14.9, "LC-ωPBE-D3(BJ)": 28.3, "CCSD(T)": 30.4, "ωB97M-V in C-PCM": 15.9}, "energy_without_thermal_terms_by_ωB97M-V_kJ_per_mol": -55.1, "centre": "Si2", "centre's_charge": 1.22, "centre's_neighbours": [{"atoms": "Si2–H5", "group": "H, which leaves", "length_ang": 1.48, "bond_order": 0.9, "charge": -0.18}, {"atoms": "Si2–O1", "group": "OH", "length_ang": 1.656, "bond_order": 0.75, "charge": -0.91, "hydrogen_bonds_accepted": 1, "angle_from_the_leaving_atom": 105}, {"atoms": "Si2–O3", "group": "OH", "length_ang": 1.653, "bond_order": 0.77, "charge": -0.92, "hydrogen_bonds_accepted": 1, "angle_from_the_leaving_atom": 106}, {"atoms": "Si2–Si4", "group": "SiH₃", "length_ang": 2.355, "bond_order": 0.93, "charge": 0.3, "angle_from_the_leaving_atom": 114}]}, {"point": "saddle 1", "what": "Between the two ends of its descents, Si2–F6 forms.", "unstable_mode_per_cm": "55i", "that_mode_mostly_changes": ["Si2–F6"], "free_energy_at_25_C_kJ_per_mol": {"ωB97M-V": 43.1, "PBE0-D3(BJ)": 43.9, "r²SCAN-D4": 41.8, "LC-ωPBE-D3(BJ)": 47.9, "CCSD(T)": 52.1, "ωB97M-V in C-PCM": 40.7}, "energy_without_thermal_terms_by_ωB97M-V_kJ_per_mol": -30.0, "centre": "Si2", "centre's_charge": 1.24, "centre's_neighbours": [{"atoms": "Si2–H5", "group": "H, which leaves", "length_ang": 1.48, "bond_order": 0.86, "charge": -0.2}, {"atoms": "Si2–O1", "group": "OH", "length_ang": 1.688, "bond_order": 0.7, "charge": -0.93, "hydrogen_bonds_accepted": 0, "angle_from_the_leaving_atom": 105}, {"atoms": "Si2–O3", "group": "OH", "length_ang": 1.683, "bond_order": 0.68, "charge": -0.89, "hydrogen_bonds_accepted": 1, "angle_from_the_leaving_atom": 112}, {"atoms": "Si2–Si4", "group": "SiH₃", "length_ang": 2.338, "bond_order": 0.94, "charge": 0.33, "angle_from_the_leaving_atom": 118}, {"atoms": "Si2–F6", "group": "F", "length_ang": 2.343, "bond_order": 0.15, "charge": -0.67, "hydrogen_bonds_accepted": 2, "angle_from_the_leaving_atom": 79}]}, {"point": "intermediate 1", "what": "an adduct", "molecules": "Si₂H₆O₂F⁻ + NH₄⁺ + 3 H₂O", "free_energy_at_25_C_kJ_per_mol": {"ωB97M-V": 34.8, "PBE0-D3(BJ)": 35.5, "r²SCAN-D4": 32.6, "LC-ωPBE-D3(BJ)": 42.3, "CCSD(T)": 43.8, "ωB97M-V in C-PCM": 26.8}, "energy_without_thermal_terms_by_ωB97M-V_kJ_per_mol": -50.8, "centre": "Si2", "centre's_charge": 1.27, "centre's_neighbours": [{"atoms": "Si2–H5", "group": "H, which leaves", "length_ang": 1.488, "bond_order": 0.85, "charge": -0.23}, {"atoms": "Si2–O1", "group": "OH", "length_ang": 1.764, "bond_order": 0.57, "charge": -0.91, "hydrogen_bonds_accepted": 1, "angle_from_the_leaving_atom": 95}, {"atoms": "Si2–O3", "group": "OH", "length_ang": 1.705, "bond_order": 0.66, "charge": -0.88, "hydrogen_bonds_accepted": 1, "angle_from_the_leaving_atom": 115}, {"atoms": "Si2–Si4", "group": "SiH₃", "length_ang": 2.358, "bond_order": 0.9, "charge": 0.28, "angle_from_the_leaving_atom": 122}, {"atoms": "Si2–F6", "group": "F", "length_ang": 1.859, "bond_order": 0.37, "charge": -0.65, "hydrogen_bonds_accepted": 1, "angle_from_the_leaving_atom": 87}]}, {"point": "saddle 2", "what": "Between the two ends of its descents, Si2–H5 breaks and H16 moves from N7 to H5.", "unstable_mode_per_cm": "1057i", "that_mode_mostly_changes": ["N7–H16", "H5–H16"], "free_energy_at_25_C_kJ_per_mol": {"ωB97M-V": 76.0, "PBE0-D3(BJ)": 65.1, "r²SCAN-D4": 51.9, "LC-ωPBE-D3(BJ)": 85.3, "CCSD(T)": 83.0, "ωB97M-V in C-PCM": 65.8}, "energy_without_thermal_terms_by_ωB97M-V_kJ_per_mol": 12.1, "centre": "Si2", "centre's_charge": 1.48, "centre's_neighbours": [{"atoms": "Si2–H5", "group": "H₂, which leaves", "length_ang": 1.947, "bond_order": 0.25, "charge": -0.31}, {"atoms": "Si2–O1", "group": "OH", "length_ang": 1.665, "bond_order": 0.72, "charge": -0.91, "hydrogen_bonds_accepted": 0, "angle_from_the_leaving_atom": 86}, {"atoms": "Si2–O3", "group": "OH", "length_ang": 1.658, "bond_order": 0.72, "charge": -0.9, "hydrogen_bonds_accepted": 1, "angle_from_the_leaving_atom": 87}, {"atoms": "Si2–Si4", "group": "SiH₃", "length_ang": 2.331, "bond_order": 0.9, "charge": 0.31, "angle_from_the_leaving_atom": 75}, {"atoms": "Si2–F6", "group": "F", "length_ang": 1.671, "bond_order": 0.53, "charge": -0.63, "hydrogen_bonds_accepted": 0, "angle_from_the_leaving_atom": 177}], "other_changing_bonds": [{"atoms": "H5–H16", "length_ang": 1.003, "bond_order": 0.45}, {"atoms": "N7–H16", "length_ang": 1.34, "bond_order": 0.41}]}, {"point": "the products' complex", "molecules": "Si₂H₄O₂F⁻ + NH₄⁺ + H₂ + 3 H₂O", "free_energy_at_25_C_kJ_per_mol": {"ωB97M-V": -52.9, "PBE0-D3(BJ)": -51.7, "r²SCAN-D4": -64.9, "LC-ωPBE-D3(BJ)": -43.4, "CCSD(T)": -51.8, "ωB97M-V in C-PCM": -65.7}, "energy_without_thermal_terms_by_ωB97M-V_kJ_per_mol": -104.4, "centre": "Si2", "centre's_charge": 1.54, "centre's_neighbours": [{"atoms": "Si2–H5", "group": "H₂, which leaves", "length_ang": 4.149, "bond_order": 0, "charge": 0.0}, {"atoms": "Si2–O1", "group": "O", "length_ang": 1.588, "bond_order": 0.98, "charge": -1.08, "hydrogen_bonds_accepted": 2}, {"atoms": "Si2–O3", "group": "OH", "length_ang": 1.649, "bond_order": 0.75, "charge": -0.95, "hydrogen_bonds_accepted": 0}, {"atoms": "Si2–Si4", "group": "SiH₃", "length_ang": 2.344, "bond_order": 0.89, "charge": 0.28}, {"atoms": "Si2–F6", "group": "F", "length_ang": 1.651, "bond_order": 0.56, "charge": -0.61, "hydrogen_bonds_accepted": 0}]}], "barrier": {"at_25_C_kJ_per_mol": {"ωB97M-V": 76.0, "PBE0-D3(BJ)": 65.1, "r²SCAN-D4": 51.9, "LC-ωPBE-D3(BJ)": 85.3, "CCSD(T)": 83.0, "ωB97M-V in C-PCM": 65.8}, "range_over_the_methods_kJ_per_mol": 33.4, "that_range_as_percent_of_ωB97M-V's_barrier": 44, "by_ωB97M-V_it_runs": "from the separate reactants to saddle 2", "its_parts_by_ωB97M-V_kJ_per_mol": {"energy_in_a_vacuum": -80.2, "the_continuum": 92.4, "zero_point_energy": 0.4, "thermal_enthalpy": -6.4, "minus_T_times_entropy": 69.9}, "the_same_rise_by_the_structures'_B3LYP-D4_kJ_per_mol": 84.6}, "rates": [{"celsius": 25, "barrier_by_ωB97M-V_kJ_per_mol": 76.0, "log10_of_the_rate_per_second_with_1_mol_per_L_of_etchant_with_its_parts_together": {"ωB97M-V": -0.5, "PBE0-D3(BJ)": 1.4, "r²SCAN-D4": 3.7, "LC-ωPBE-D3(BJ)": -2.1, "CCSD(T)": -1.8, "ωB97M-V in C-PCM": 1.3}}, {"celsius": 80, "barrier_by_ωB97M-V_kJ_per_mol": 87.9, "log10_of_the_rate_per_second_with_1_mol_per_L_of_etchant_with_its_parts_together": {"ωB97M-V": -0.1, "PBE0-D3(BJ)": 1.5, "r²SCAN-D4": 3.4, "LC-ωPBE-D3(BJ)": -1.5, "CCSD(T)": -1.2, "ωB97M-V in C-PCM": 1.4}}], "net_reaction": {"about": "That bond's reaction with the neutral reagent, between separate molecules in the continuum with no explicit water, each at 1 mol/L but for water, which is pure. Against eight measured equilibria, ωB97M-V's net reactions are 28 kJ/mol (109%) too favourable for the four in which HF replaces a borate's OH, and 6 (47%) off on average for the rest. Against the NBS tables (Wagman et al., J. Phys. Chem. Ref. Data 11, Suppl. 2, 1982), ωB97M-V in SMD hydrates a lone HF 14 kJ/mol (43%) too weakly, and a water 4 kJ/mol (16%) too strongly, which by itself makes the side with HF too high.", "smiles": "F + O[SiH](O)[SiH3] >> O[Si](O)(F)[SiH3] + [H][H]", "free_energy_at_25_C_kJ_per_mol": {"ωB97M-V": -126.9, "PBE0-D3(BJ)": -117.9, "r²SCAN-D4": -134.8, "LC-ωPBE-D3(BJ)": -121.4, "CCSD(T)": -125.4, "ωB97M-V in C-PCM": -131.7}, "energy_without_thermal_terms_by_ωB97M-V_kJ_per_mol": -123.4}, "other_saddles_or_held_points": {"about": "These are the structures' own B3LYP-D4 energies, with no thermal terms, above the reactants' complex. None is on the paths above.", "list": [{"between": ["the products' complex", "an intermediate with the bond broken and a new group on the centre"], "is_a_saddle": true, "energy_kJ_per_mol": 69.9, "changing_bonds_ang": ["O–H 1.13", "H–H 1.14"]}, {"between": ["intermediate 1", "an intermediate with the bond broken and a new group on the centre"], "is_a_saddle": true, "energy_kJ_per_mol": 85.0, "changing_bonds_ang": ["Si–H 2.40"]}]}, "starts_in_the_search": 9100, "series": ["Si–H, with OH or SiH₃ on the centre, in which what changes is the number of SiH₃ groups on the centre", "Si(SiH₃)–H, with H or OH on the centre, in which what changes is the number of OH groups on the centre", "Si(SiH₃)(OH)₂–H with each etchant"], "structures_ang": {"the separate cluster": ["O -0.580 -1.739 -0.447", "Si -0.658 -0.163 0.062", "O -0.784 -0.036 1.710", "Si 1.394 0.815 -0.506", "H -1.400 -2.255 -0.507", "H -1.851 0.473 -0.554", "H -1.647 -0.178 2.130", "H 1.439 2.221 -0.027", "H 2.509 0.057 0.121", "H 1.578 0.806 -1.981"], "the reactants' complex": ["O 1.034 0.880 -1.061", "Si 1.098 -0.756 -1.313", "O -0.323 -1.505 -0.922", "Si 2.868 -1.667 -0.054", "H 1.258 -0.918 -2.776", "F -1.423 0.580 2.069", "N -2.411 0.560 -0.385", "O -1.018 2.476 -2.004", "O 0.829 1.662 1.453", "O -0.672 -1.864 1.691", "H 1.006 1.192 -0.105", "H -0.473 -1.725 0.043", "H 2.879 -3.153 -0.133", "H 4.178 -1.165 -0.551", "H 2.736 -1.277 1.376", "H -3.433 0.505 -0.436", "H -1.988 -0.289 -0.788", "H -0.882 3.374 -1.665", "H -2.067 1.375 -0.933", "H -0.204 1.980 -1.751", "H -2.087 0.632 0.622", "H 1.513 1.265 2.012", "H -0.035 1.247 1.750", "H -0.997 -0.945 1.918", "H -1.388 -2.465 1.944"], "saddle 1": ["O 0.355 1.439 2.958", "Si -0.594 0.875 1.682", "O -0.368 -0.785 1.838", "Si 0.427 1.908 -0.150", "H -1.973 1.279 2.037", "F -1.803 0.076 -0.159", "N 1.852 -1.845 -1.463", "O -0.882 -1.571 -1.914", "O 2.196 -1.651 1.324", "O -3.571 1.824 -0.961", "H 0.068 1.206 3.854", "H -0.900 -1.266 1.182", "H -0.534 2.797 -0.856", "H 0.936 0.912 -1.129", "H 1.589 2.755 0.249", "H 2.175 -2.759 -1.797", "H 0.821 -1.737 -1.656", "H 2.368 -1.109 -1.956", "H 2.030 -1.763 -0.432", "H -1.252 -0.910 -1.259", "H -1.074 -1.200 -2.788", "H 2.795 -0.938 1.592", "H 1.297 -1.340 1.588", "H -2.889 1.167 -0.657", "H -3.068 2.635 -1.126"], "intermediate 1": ["O -0.279 0.992 2.512", "Si -1.363 0.825 1.131", "O -1.259 -0.876 1.144", "Si 0.014 2.141 -0.258", "H -2.553 1.391 1.824", "F -2.441 0.681 -0.376", "N 1.057 -1.370 -2.083", "O -1.659 -0.745 -2.505", "O 1.305 -1.761 0.659", "O 2.314 0.256 2.287", "H -0.624 0.627 3.342", "H -1.817 -1.297 0.473", "H 1.305 2.581 0.346", "H -0.706 3.386 -0.660", "H 0.357 1.439 -1.528", "H 1.325 -2.221 -2.588", "H 0.042 -1.163 -2.250", "H 1.623 -0.587 -2.428", "H 1.226 -1.499 -1.050", "H -1.986 -0.225 -1.733", "H -2.235 -1.522 -2.551", "H 1.821 -1.087 1.160", "H 0.371 -1.530 0.878", "H 2.783 0.988 1.858", "H 1.378 0.578 2.396"], "saddle 2": ["O -2.307 0.899 0.393", "Si -0.876 1.728 0.202", "O 0.156 1.153 -0.963", "Si -0.012 2.981 1.968", "H -0.099 0.411 1.406", "F -1.553 2.915 -0.759", "N -0.093 -1.932 1.419", "O 2.190 -0.584 -0.519", "O -0.946 -0.633 -2.772", "O 0.521 -2.547 -1.475", "H -2.277 0.119 0.963", "H 0.897 0.546 -0.704", "H 1.447 2.708 2.077", "H -0.189 4.460 1.872", "H -0.654 2.531 3.233", "H -0.099 -0.592 1.409", "H -0.973 -2.291 1.800", "H 0.675 -2.269 2.005", "H 0.035 -2.289 0.463", "H 1.740 -1.371 -0.911", "H 2.912 -0.373 -1.130", "H -0.667 -0.425 -3.677", "H -0.585 0.098 -2.217", "H 0.788 -3.289 -2.038", "H -0.031 -1.954 -2.045"], "the products' complex": ["O -1.044 -0.136 0.861", "Si -0.617 1.388 0.730", "O 0.788 1.650 -0.093", "Si -0.449 2.560 2.753", "H 2.845 -0.245 2.332", "F -1.771 2.196 -0.132", "N 0.755 -2.017 0.327", "O -2.406 -1.221 -1.130", "O -0.724 -0.736 -3.205", "O 1.554 -0.316 -1.824", "H 0.014 -1.291 0.622", "H -1.945 -0.780 -0.353", "H 0.543 1.911 3.653", "H -0.021 3.972 2.552", "H -1.757 2.583 3.466", "H 2.425 0.112 1.806", "H 0.306 -2.890 0.035", "H 1.400 -2.213 1.098", "H 1.274 -1.607 -0.472", "H -3.258 -0.767 -1.215", "H -1.379 -0.932 -2.482", "H -0.716 -1.529 -3.762", "H 1.095 0.966 -0.743", "H 0.772 -0.476 -2.418", "H 2.317 -0.180 -2.405"]}, "run_times": ["search by a learned potential (OrbMol-v2) plus a model of solvation (25 atoms): 654 s on 32 vCPUs (AMD EPYC).", "convergence of saddles, with the descents to their ends, by B3LYP-D4 in C-PCM water, in PySCF, 4 runs (25 atoms): 406 to 844 s each on 8 vCPUs (AMD EPYC, Intel Xeon).", "relaxation of the lowest candidates by B3LYP-D4 in C-PCM water, in PySCF, 3 runs (25 atoms): 272 to 381 s each on 8 vCPUs (AMD EPYC, Intel Xeon).", "vibrations by B3LYP-D4 in C-PCM water, in PySCF, 5 runs (25 atoms): 474 to 598 s each on 16 vCPUs (AMD EPYC).", "def2-TZVPD single points in PySCF, in four functionals in SMD water, and in ωB97M-V also in C-PCM and a vacuum, 12 runs (2 to 25 atoms): 5 to 846 s each on 4 vCPUs (AMD EPYC, Intel Xeon).", "search by a learned potential (OrbMol-v2) plus a model of solvation, 4 runs (2 to 10 atoms): 11 to 263 s each on 4 vCPUs (AMD EPYC).", "relaxation of the lowest candidates by B3LYP-D4 in C-PCM water, in PySCF, 5 runs (2 to 15 atoms): 12 to 152 s each on 4 vCPUs (AMD EPYC).", "vibrations by B3LYP-D4 in C-PCM water, in PySCF, 5 runs (2 to 15 atoms): 4 to 250 s each on 4 vCPUs (AMD EPYC).", "search by a learned potential (OrbMol-v2) plus a model of solvation (15 atoms): 397 s on 16 vCPUs (AMD EPYC)."]}